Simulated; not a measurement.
{"formula": "CuSn", "space_group": "P6_3/mmc", "property": "electric field gradients and quadrupole couplings", "method": {"name": "r²SCAN", "program": "dft", "known_error": "In our tests on 74 crystals, 83 quadrupole couplings of various elements lay typically 10% from the measured ones, and within 25% four times in five, though small ones can be far off."}, "notes": ["The gradients are for atoms at rest. Vzz is the tensor's principal value of largest size. A coupling is the size of eQVzz/h, for the isotope's tabulated quadrupole moment Q (Stone, IAEA, INDC(NDS)-0833, 2021).", "Spin–orbit coupling is left out, which can move the gradients at and beside Sn. In our tests it moved some heavy elements' by next to nothing, and Bi's in Bi₂Se₃ by over half.", "The remaining notes are on the crystal's structure and ground state.", "r²SCAN puts grey tin, the reference for Sn, about 0.1 eV per atom too far below white tin, the metal (against the real difference in Mehl et al., arXiv:2010.07168). So a metal's formation energy can be about 0.1 eV too high for each Sn atom, as our fit to measured intermetallics also finds, with a wide scatter. That changes its energy above the hull only where elemental Sn is a competing phase."], "caution": "Some of these results are doubtful; see the notes after them.", "values": {"sites": {"Cu": {"Vzz_1e21_V_per_m2": -3.32, "asymmetry": 0.0, "Vzz_axis": "along c (towards a neighbouring Cu)", "isotope": "63Cu", "quadrupole_coupling_size_MHz": 17.7, "highest_NQR_line_MHz": 8.83}, "Sn": {"Vzz_1e21_V_per_m2": 7.11, "asymmetry": 0.0}}}, "structure": {"cell": {"a": 4.135, "c": 5.021}, "sites": [["Cu", "2a", 0, 0, 0], ["Sn", "2c", "1/3", "2/3", 0.25]], "relaxed_in": "r²SCAN", "starting_structure": "a calculated one from the Materials Project"}, "ground_state": {"method": "r²SCAN", "program": "dft", "energy_above_hull_meV_per_atom": 11, "magnetic_order": "none"}, "notes_on_the_results": {"notes": ["By Löwdin's projections, Cu's d orbitals hold 9.72 electrons, and dxy + dx²−y² − (dxz + dyz)/2 − dz² is −0.01, with z along the axis of Vzz. These counts move charge from anions to cations, so they compare only between sites with like neighbours, and to about 0.03 electron. A positive imbalance makes Vzz more positive, but uneven p orbitals, which aren't counted, often outweigh it.", "At Sn, a coarser mesh of k-points may change the gradient by up to a quarter, or by 0.04 × 10²¹ V/m² where it is small."]}, "run_times": {"this_property": ["r²SCAN single point with electric field gradients (4 atoms, 16,038 k-points): 15 s on 16 vCPUs (AMD EPYC).", "r²SCAN single point with electric field gradients (4 atoms, 6,400 k-points): 10 s on 4 vCPUs (AMD EPYC).", "r²SCAN single point (4 atoms, 3,328 k-points): 9 s on 4 vCPUs (AMD EPYC).", "Together these used 5.3 vCPU-minutes."]}}